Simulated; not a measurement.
{"formula": "TmCd", "space_group": "Pm-3m", "property": "relaxed structure and ground state", "method": {"name": "rev-vdW-DF2", "program": "VASP 6.6.1", "in_general": "The crystal is relaxed with density functional theory in VASP, a plane-wave PAW code, using rev-vdW-DF2, a nonlocal van der Waals functional, with spin. DFT starts from a learned potential's guess (PET-MAD or PET-OMat) where that lies near the starting structure, and from the starting structure too where the guess goes far. A few collinear magnetic orders are tried wherever a moment survives, and the relaxation keeps the starting symmetry unless such an order lowers it. All this is at 0 K, for perfectly ordered crystals, without zero-point energy, spin–orbit coupling or a Hubbard U. VASP gives the energies, forces and stresses, and our own optimiser moves the atoms and the cell, with the stress corrected for the finite cutoff.", "caveats": ["Holding 4f in the core can leave false steps in formation energy against La and Lu, which keep it in the valence. We haven't measured them in rev-vdW-DF2. A frozen 4f shell overstates the lanthanides' contraction. In our r²SCAN tests against measured cells, insulators' volumes were typically 2% too large with Pr or Nd and 1 to 2% too small with Dy to Tm, against 0.5% too large with Y, La or Lu.", "Our PAW files hold the 4f electrons of Tm in the core, as those of a trivalent ion, so its 4f moments and levels are left out unless a method treats that shell by name."]}, "notes": ["Tm is calculated as trivalent, with its 4f electrons held in the core, so their moment and levels are left out.", "Holding 4f in the core can leave false steps in formation energy against La and Lu, which keep it in the valence. We haven't measured them in rev-vdW-DF2. A frozen 4f shell overstates the lanthanides' contraction. In our r²SCAN tests against measured cells, insulators' volumes were typically 2% too large with Pr or Nd and 1 to 2% too small with Dy to Tm, against 0.5% too large with Y, La or Lu."], "structure": {"cell": {"a": 3.658}, "sites": [["Tm", "1a", 0, 0, 0], ["Cd", "1b", 0.5, 0.5, 0.5]], "relaxed_in": "rev-vdW-DF2", "starting_structure": "a measured one from the Crystallography Open Database", "before_relaxation": {"space_group": "Pm-3m", "cell": {"a": 3.645}, "sites": [["Tm", "1a", 0, 0, 0], ["Cd", "1b", 0.5, 0.5, 0.5]]}}, "values": {"volume_Å3_per_atom": 24.46, "density_g_per_cm3": 9.55, "formation_energy_eV_per_atom": -0.334, "band_gap_eV": 0.0, "magnetic_order_without_4f_moments": "none"}, "measured": ["Measured at an unlisted temperature: a = 3.645 Å (Dopovidi Akademii Nauk Ukrains'koi RSR, page 1025, 1966; COD 1524774). The relaxed volume is 1.1% larger."], "notes_on_the_results": {"notes": ["Relaxed TmCd: space group Pm-3m, 2 atoms in the primitive cell, 24.46 Å³ per atom, 9.55 g/cm³", "Neighbours: Tm has 8 Cd at 3.17 Å and 6 Tm at 3.66 Å. Cd has 8 Tm at 3.17 Å and 6 Cd at 3.66 Å.", "Formation energy: −0.334 eV per atom, from hcp Tm (space group P6_3/mmc) and hcp Cd (space group P6_3/mmc).", "Magnetism: no moments. No lower state came from starting with parallel spins. Tm's 4f moment is left out, since its 4f electrons are held in the core.", "Band gap (rev-vdW-DF2): none, so it is a metal. The density of states at the Fermi level, averaged over about 0.1 eV, is 0.94 per eV per atom."]}, "run_times": {"this_calculation": ["The learned potential PET-OMat, first guess at the structure, which DFT may not use (2 atoms): 10 s on 4 vCPUs (Intel Xeon).", "VASP, rev-vdW-DF2 single point, 3 runs (2 atoms, light settings): from 12 s (864 k-points) to 17 s (864 k-points, spin-polarised) on 16 vCPUs (AMD EPYC), summing to 42 s.", "The learned potential PET-OMat, finite-difference Hessian to precondition DFT's relaxation, 2 runs (2 atoms): 9 s each on 4 vCPUs (Intel Xeon).", "VASP, rev-vdW-DF2 relaxation, 2 runs (2 atoms, 3 steps): 39 s (2,916 k-points) and 1.8 min (11×11×11 k-mesh) on 16 vCPUs.", "VASP, rev-vdW-DF2 single point with band energies (2 atoms, 864 k-points, bands at 91 k-points): 30 s on 16 vCPUs (Intel Xeon).", "Together these used 61 vCPU-minutes."]}}